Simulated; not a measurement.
{"formula": "Sr2AuSi", "space_group": "Amm2", "property": "plasma frequency and Fermi velocity", "method": {"name": "r²SCAN", "program": "The DFT code and BoltzTraP2 26.3.1", "known_error": "In our tests on 28 metals, its plasma frequencies missed the measured ones by 13% in the median and were mostly too high, most of all in the magnets Fe and FeSn, at 1.7 and 2.6 times the measured."}, "notes": ["BoltzTraP2 interpolated the bands from 288 irreducible k-points. The sums over the Fermi surface are at 300 K, without spin–orbit coupling. The plasma frequency is Drude's, unscreened. All electrons are taken to have one mean free path λ, which isn't calculated. Correlations that make electrons heavier are left out."], "structure": {"cell": {"a": 4.539, "b": 4.819, "c": 10.696}, "sites": [["Sr", "2a", 0, 0, 0], ["Sr", "2b", 0.5, 0, 0.2893], ["Au", "2a", 0, 0, 0.6961], ["Si", "2b", 0.5, 0, 0.595]], "relaxed_in": "r²SCAN", "starting_structure": "a calculated one from the Alexandria database"}, "values": {"plasma_frequency_eV": 2.81, "rms_fermi_velocity_1e5_m_per_s": 4.23, "resistivity_times_mean_free_path_1e-16_ohm_m2": 28.7, "lowest_plasma_frequency_eV": 1.7, "highest_plasma_frequency_eV": 3.62, "resistivity_times_mean_free_path_along_best_axis_1e-16_ohm_m2": 19.1, "resistivity_times_mean_free_path_along_worst_axis_1e-16_ohm_m2": 77.6}, "ground_state": {"method": "r²SCAN", "program": "dft", "energy_above_hull_meV_per_atom": 73, "magnetic_order": "none"}, "notes_on_the_results": {"notes": ["The plasma frequency is 3.62 eV along a, 2.79 along b and 1.70 along c, with a root mean square of 2.81. On their own k-mesh, these sums have 0.50 states per eV and atom at the Fermi level.", "The resistivity times λ is 19.1 × 10⁻¹⁶ Ω m² along a, 25.5 along b and 77.6 along c, with a harmonic mean of 28.7."]}, "run_times": {"this_property": ["r²SCAN single point with band energies, 3 runs (4 atoms, 420 k-points): from 19 s (bands at 117 k-points) to 38 s (bands at 320 k-points) on 4 vCPUs (Intel Xeon), summing to 77 s.", "BoltzTraP2, band interpolation and Boltzmann transport, 2 runs (4 atoms, 3 bands): 3 s (117 irreducible k-points) and 4 s (288 irreducible k-points) on 4 vCPUs (AMD EPYC).", "Together these used 5.6 vCPU-minutes."]}}